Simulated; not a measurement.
{"formula": "Mn6GeSi", "space_group": "P4/mmm", "property": "magnetic ground state among collinear orders", "method": {"name": "r²SCAN", "program": "dft", "known_error": "On metals of V to Ni other than oxides and halides in our tests, it told rightly whether a magnet has a net moment or is an antiferromagnet in 82 of 96, made strong magnets' net moments 14% too large on average, and gave moments to 13 of 22 that have no magnetic order. Its competing phases and elements may have used one too. Put on one zero, their energies agreed within 0.13 meV per atom in nine of ten, but about one magnetic run in fifty ended in another state."}, "notes": ["The moments are spins alone, and a site's is that within a sphere whose radius is about 0.4 of its atom's shortest bond.", "A label such as Mn1 counts that element's sites, in the structure's order.", "Moments that are too large can reverse the polarisation's sign, as they do in iron.", "In our tests r²SCAN made most magnetic metals' net moments too large, a few by over half. A weak moment can be several times too large, and even a large one may not be real.", "r²SCAN's large moments on Mn made several metals' volumes over 5% too large in our tests."], "caution": "Some of these results are doubtful; see the notes after them.", "structure": {"cell": {"a": 3.724, "c": 7.17}, "sites": [["Mn", "1a", 0, 0, 0], ["Mn", "1d", 0.5, 0.5, 0.5], ["Mn", "4i", 0, 0.5, 0.2438], ["Ge", "1b", 0, 0, 0.5], ["Si", "1c", 0.5, 0.5, 0]], "relaxed_in": "r²SCAN", "starting_structure": "a calculated one from the Open Quantum Materials Database"}, "values": {"magnetic_order": "ferrimagnetic", "kind_of_order_is_decided_in_this_method": true, "net_moment_μB_per_formula_unit": 2.24, "magnetisation_T": 0.26, "site_moments_μB": {"Mn1": -3.38, "Mn2": -3.55, "Mn3": 2.37, "Ge": -0.08, "Si": -0.09}, "spin_polarisation_at_fermi_level_percent": -70, "list_of_orders": [{"order": "the ground state's order (spins opposed in all of the Mn1–Mn3 pairs at 2.60 Å and all of the Mn2–Mn3 pairs at 2.70 Å)", "energy_meV_per_magnetic_atom": -201}, {"order": "spins opposed in half of the Mn1–Mn3 pairs at 2.60 Å and all of the Mn2–Mn3 pairs at 2.70 Å (3.1 to 3.7 μB on Mn)", "energy_meV_per_magnetic_atom": -190}, {"order": "spins opposed in all of the Mn1–Mn3 pairs at 2.60 Å and half of the Mn2–Mn3 pairs at 2.70 Å", "energy_meV_per_magnetic_atom": -184}, {"order": "parallel spins", "energy_meV_per_magnetic_atom": 0}]}, "ground_state": {"method": "r²SCAN", "program": "dft", "energy_above_hull_meV_per_atom": 0}, "notes_on_the_results": {"notes": ["By their coarse meshes of k-points, the list's energies can be several meV off.", "The polarisation is averaged over about 0.1 eV, and is negative since it favours the minority spin.", "The crystal's relaxation moved far from the starting structure.", "Spins are opposed in all of the Mn1–Mn3 pairs at 2.55 Å and in all of the Mn2–Mn3 pairs at 2.62 Å.", "This is the lowest state found from 40 collinear starts. The list's distances and energies, per Mn, are from rougher runs with fewer k-points, on one structure from earlier in the search, far from the final one. With the two compared states relaxed and with the full k-points, this state lies 193 meV per Mn below parallel spins. The list leaves out further states, from −116 up."]}}